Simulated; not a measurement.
{"formula": "Y2Cr4Ga3C3", "space_group": "C2/c", "property": "plasma frequency and Fermi velocity", "method": {"name": "r²SCAN", "program": "The DFT code and BoltzTraP2 26.3.1", "known_error": "In our tests on 28 metals, its plasma frequencies missed the measured ones by 13% in the median and were mostly too high, most of all in the magnets Fe and FeSn, at 1.7 and 2.6 times the measured."}, "notes": ["BoltzTraP2 interpolated the bands from 468 irreducible k-points. The sums over the Fermi surface are at 300 K, without spin–orbit coupling. The plasma frequency is Drude's, unscreened. All electrons are taken to have one mean free path λ, which isn't calculated. Correlations that make electrons heavier are left out.", "These are the figures of the magnetic order that is given, and can change much with that order.", "The remaining notes are on the crystal's structure and ground state.", "r²SCAN can give a metal moments that are too large, or that the real one lacks, and can choose the wrong order."], "structure": {"cell": {"a": 9.259, "b": 5.351, "c": 13.498, "beta": 103.08}, "sites": [["Y", "8f", 0.0401, 0.0792, 0.8818], ["Cr", "8f", 0.1078, 0.4052, 0.0739], ["Cr", "8f", 0.2314, 0.4226, 0.4263], ["Ga", "4e", 0, 0.4293, 0.25], ["Ga", "8f", 0.2457, 0.1629, 0.2509], ["C", "4c", 0.25, 0.25, 0], ["C", "8f", 0.0897, 0.2694, 0.4999]], "relaxed_in": "r²SCAN", "starting_structure": "a calculated one from the Open Quantum Materials Database"}, "values": {"plasma_frequency_eV": 1.56, "rms_fermi_velocity_1e5_m_per_s": 1.84, "resistivity_times_mean_free_path_1e-16_ohm_m2": 42.5, "lowest_plasma_frequency_eV": 1.21, "highest_plasma_frequency_eV": 1.75, "resistivity_times_mean_free_path_along_best_axis_1e-16_ohm_m2": 36.1, "resistivity_times_mean_free_path_along_worst_axis_1e-16_ohm_m2": 62.1}, "ground_state": {"method": "r²SCAN", "program": "dft", "energy_above_hull_meV_per_atom": 0, "magnetic_order": "antiferromagnetic"}, "notes_on_the_results": {"notes": ["The plasma frequency is 1.75 eV at 2° from a, 1.67 along b and 1.21 at 2° from the normal to the ab plane, with a root mean square of 1.56. On their own k-mesh, these sums have 0.37 states per eV and atom at the Fermi level.", "The resistivity times λ is 36.1 × 10⁻¹⁶ Ω m² along a, 37.5 along b and 62.1 normal to the ab plane, with a harmonic mean of 42.5."]}, "run_times": {"this_property": ["r²SCAN single point with band energies, 5 runs (24 atoms, 300 k-points, spin-polarised): from 2.0 min (bands at 70 k-points) to 3.0 min (bands at 320 k-points) on 16 vCPUs (AMD EPYC), summing to 13 min.", "BoltzTraP2, band interpolation and Boltzmann transport, 3 runs (24 atoms, 14 bands): from 3 s (70 irreducible k-points) to 4 s (468 irreducible k-points) on 4 vCPUs (Intel Xeon), summing to 10 s.", "Together these used 3.5 vCPU-hours."]}}